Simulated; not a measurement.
{"formula": "NH4Te2", "space_group": "I-42m", "property": "orbital make-up of the electronic states", "method": {"name": "r²SCAN+rVV10, with Löwdin's projections of the states", "program": "our DFT code", "known_error": "In our tests on 61 crystals, our DFT code and VASP agreed within 0.05 eV on a centre and 1 point on a share nine times in ten, but another choice of orbitals often changes a share by 10 to 60% of itself, and typically moves a centre by 0.1 eV, or by 0.3 for an early metal's d and 0.7 for a metal's p."}, "notes": ["Our DFT code projects the states on free atoms' orbitals, made orthogonal by Löwdin's method, and our own script averages over energy, so counts and shares are approximate.", "A shell's centre is the mean energy of the middle 80% of its filled states, over all its element's atoms, and its marks are the means around their 10% and 90% points. Its count includes its share of the bonds, so a formally empty shell has one too.", "Energies are from the Fermi level, and states are counted down to −12 eV, or −17 for Te 5s. A shell may have gaps between its marks, so its centre is a mean and needn't be a level. Weight in a distant band can pull a mark far out, and the centre too.", "Densities of states are of both spins, and are converged to about 5%, except beside narrow peaks and in dips. Those at the Fermi level are averaged over about 0.1 eV, so beside a steep edge they take in its tail.", "The rest of the states lies in shells that aren't named, such as most elements' outer s, or in no orbital, as between the atoms.", "These states are calculated without spin–orbit coupling, which would split Te 5p."], "caution": "Some of these results are doubtful; see the notes after them.", "values": {"filled_shells": {"N 2p": {"electrons_per_atom": 4.1, "centre_eV": -10.56, "lower_mark_eV": -11.0, "upper_mark_eV": -10.2}, "H 1s": {"electrons_per_atom": 0.5, "centre_eV": -10.58, "lower_mark_eV": -11.1, "upper_mark_eV": -8.5}, "Te 5s": {"electrons_per_atom": 1.9, "centre_eV": -11.06, "lower_mark_eV": -12.7, "upper_mark_eV": -7.7}, "Te 5p": {"electrons_per_atom": 4.3, "centre_eV": -2.57, "lower_mark_eV": -5.0, "upper_mark_eV": -0.7}}, "states_at_the_fermi_level_per_eV_per_atom": 0.12, "mean_states_per_eV_per_atom_in_ranges_from_the_fermi_level": {"−1.5 to 0 eV": 0.21, "−0.3 to 0 eV": 0.15, "0 to 0.3 eV": 0.11, "0 to 1.5 eV": 0.11}, "shares_at_the_fermi_level_percent": {"Te 5p": 91, "Te 5s": 5, "the rest": 3}, "states_at_the_fermi_level_per_eV_per_atom_of_its_element": {"N 2p": 0.002, "H 1s": 0.001, "Te 5s": 0.024, "Te 5p": 0.39}}, "structure": {"cell": {"a": 4.473, "c": 11.614}, "sites": [["N", "2a", 0, 0, 0], ["H", "8i", 0.1303, 0.1303, 0.0529], ["Te", "4d", 0, 0.5, 0.25]], "relaxed_in": "r²SCAN+rVV10", "starting_structure": "a calculated one from the Open Quantum Materials Database"}, "ground_state": {"method": "r²SCAN+rVV10", "program": "our DFT code", "energy_above_hull_meV_per_atom": 27, "magnetic_order": "none"}, "notes_on_the_results": {"notes": ["What a shell has below the lowest energy that is counted, as in the 2s bands of N, O and F, is left out, so its count can be short. That limit may run through a band here, so the marks and centres of N 2p and H 1s may depend on it.", "Within 1.5 eV of the Fermi level the density of states, per eV and atom and averaged over about 0.1 eV, is highest (0.25) at −0.80 eV. Within 1.5 eV of the Fermi level it is lowest (0.10) at +0.35 eV."]}, "run_times": {"this_property": ["Our DFT code, r²SCAN+rVV10 single point with density of states (7 atoms, 9×9×9 k-mesh, 16×16×16 k-mesh for the density of states): 15 s on 16 vCPUs (Intel Xeon)."]}}